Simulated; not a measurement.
{"material": "amorphous SiO₂/largely crystalline HfO₂ with an oxide layer of 50% Ac and 50% P", "family": "dipole layers between amorphous silica and largely crystalline hafnia", "design": {"dopant": "P", "codopant": "Ac", "share": 50}, "added_cations_1e14_per_cm2": {"Ac": 3.63, "P": 3.63}, "method": "Learned potentials made this structure. NEP89 quenched the two films, and PET-MAD relaxed them, and then, with every mass set to 25 u, melted the middle of the stack at 5000 K, held it at 3200 K for 4.5 ps, cooled it to 1400 K in 9 ps and then to 100 K, and relaxed it. r²SCAN at 500 eV (PAW, Γ point, dipole correction) then relaxed it for up to 12 steps, towards 0.12 eV/Å. Atoms tagged 0 stayed where the potentials put them, and those tagged 2 moved as one body. The undoped stacks' and crystalline oxides' values were calculated beforehand in the DFT code, with the same PAW files. A threshold shift is the vacuum step of a blank, which is the same stack with a layer of HfO₂, less this stack's. In trials with P alone, no chain of bonds joined the silica to the hafnia in 3 of 16 cells. The shift of such a cell is that of two separate faces with the oxide between them, and not of a bonded gate stack.", "check_against_measurements": "This method missed its check: for six elements, differences between mean shifts were 0.32 V off, where 0.25 was allowed and predicting no change gives 0.44. That supports a large change's direction, and not its size. The other quantities are unchecked. No measured shift was compared for Ac. No measured shift was compared for P.", "limits": "There is no silicon channel, gate metal or fixed charge, and the layer was put at the interface by hand. The potentials have no explicit long-range electrostatics. PET-MAD's energies favour large dipoles more than r²SCAN's do, so it probably exaggerates differences between layers. The slab's free faces can set its gap. The melt's height is fixed by an assumed volume for each oxide, which the added thickness mostly repeats.", "note": "This is one small glass. Its step scatters from glass to glass by 0.6 to 1.2 V, depending on the layer, so only the mean of many is a prediction. A state's shares are as the DFT code divides it among the atoms, and another division would give other shares.", "zero_of_the_shifts": "The blank only adds HfO₂ to HfO₂, which should shift nothing, yet its vacuum step lies 0.26 ± 0.05 V from that of the stack with no layer, for an unknown cause. So the zero of these shifts is unsure by about that much, and those from the blank were mostly more negative than the measured ones.", "threshold_shift_of_all_cells_V": {"mean": -0.328, "standard_error": 0.091, "cells": 127, "mean_from_the_stack_with_no_layer": -0.067}, "r2SCAN": {"vacuum_step_hafnia_less_silica_eV": 0.837, "slab_gap_eV": 3.531, "highest_filled_state_shares": {"O": 0.95, "Si": 0.0, "Hf": 0.05, "P": 0.0, "Ac": 0.0}, "lowest_empty_state_shares": {"O": 0.74, "Si": 0.25, "Hf": 0.0, "P": 0.0, "Ac": 0.01}, "threshold_shift_V": -2.225, "largest_force_left_eV_per_angstrom": 0.098, "dopants": {"Ac": {"effective_coordination_number": 5.11, "oxygen_bond_angstrom": 2.523, "share_of_its_oxygens_on_Si": 0.05, "share_of_its_oxygens_on_Hf": 0.58}, "P": {"effective_coordination_number": 3.97, "oxygen_bond_angstrom": 1.544, "share_of_its_oxygens_on_Si": 0.0, "share_of_its_oxygens_on_Hf": 0.62}}, "Si_O_Si_bridges": 48, "oxygens_on_one_Si": 0, "O_O_bonds": 0}, "structure_from_the_learned_potentials": {"cell_angstrom": [10.5, 10.5, 30.0], "elements": "O O O Si O O Si Si O O O O O O Si O O Si Si O O O Si O O Si Si Si Si O O O Si Si O O O O O O O O O Si O Si O O O O O O Si Si Si O Si O Si O Si O O Si O Si Si O O O O O O O Hf O O O Hf O O O Hf O O O O Hf Hf Hf O Hf Hf Hf O Hf Hf O Hf O Hf Hf O O O Hf Hf O O O O O Hf O O O Hf O O O Hf Hf O Hf O Hf Hf O O O O O O O O O Hf O O O O O O O O P O O O O O Ac O P P O P O O O Ac Ac O O Ac O O O", "tags": "001010111011001110000110000011110101011110001100110011000111111100001100212122211211121222112121112111212212211112122212222121111112221122221212111111111111111111111111", "positions_angstrom": [[1.993, 1.491, 8.774], [4.124, 2.274, 7.377], [2.063, 9.072, 12.274], [9.264, 4.665, 5.853], [8.792, 9.189, 10.145], [5.684, 2.677, 5.346], [4.73, 10.123, 9.394], [3.671, 3.877, 11.118], [8.003, 1.104, 10.048], [8.797, 4.752, 7.408], [7.302, 8.2, 12.085], [0.909, 5.719, 9.614], [2.145, 7.383, 7.837], [10.11, 0.345, 8.53], [6.301, 5.24, 10.479], [9.974, 8.498, 12.36], [3.526, 3.582, 9.559], [0.971, 0.713, 7.767], [4.201, 2.12, 5.771], [4.209, 0.537, 5.409], [8.827, 8.846, 5.862], [3.905, 2.571, 12.019], [8.658, 10.432, 9.112], [0.707, 1.694, 6.484], [6.186, 9.282, 5.842], [2.077, 8.446, 6.605], [9.853, 7.606, 6.172], [4.667, 9.713, 6.23], [4.84, 1.336, 11.625], [4.612, 8.021, 11.942], [7.586, 4.922, 11.437], [6.561, 4.51, 9.06], [0.854, 7.152, 8.802], [8.852, 3.959, 11.164], [7.365, 2.613, 7.476], [4.962, 4.825, 11.268], [4.688, 10.034, 7.819], [3.425, 9.45, 10.096], [1.226, 6.656, 12.114], [0.829, 8.224, 10.04], [4.247, 0.045, 12.381], [10.065, 7.369, 7.799], [2.804, 2.816, 5.198], [7.881, 3.848, 8.394], [4.83, 1.132, 10.001], [7.851, 1.322, 11.65], [1.689, 9.894, 7.209], [1.978, 3.761, 7.475], [10.213, 4.592, 11.726], [6.193, 6.8, 10.166], [3.549, 8.567, 5.929], [7.71, 10.076, 7.866], [3.551, 9.247, 11.716], [1.04, 5.357, 11.197], [2.926, 2.761, 8.344], [8.186, 3.61, 5.18], [1.425, 3.113, 6.09], [5.992, 9.351, 10.091], [8.616, 9.087, 11.757], [8.429, 0.047, 12.427], [6.014, 8.083, 11.106], [8.734, 2.626, 12.107], [6.346, 1.654, 12.084], [0.883, 8.161, 11.666], [9.304, 6.249, 5.436], [7.235, 2.443, 5.854], [7.643, 9.903, 6.255], [7.726, 0.898, 5.564], [8.916, 3.547, 9.617], [2.274, 4.446, 11.633], [0.268, 4.088, 5.519], [0.856, 7.983, 5.621], [8.372, 4.862, 24.768], [9.435, 8.472, 21.212], [1.828, 3.11, 24.392], [5.303, 6.316, 18.584], [8.37, 1.363, 24.763], [0.356, 10.111, 23.006], [9.743, 8.36, 23.293], [4.541, 1.304, 21.234], [2.667, 6.455, 18.659], [0.354, 3.112, 23.004], [3.836, 5.998, 17.13], [4.99, 4.316, 16.624], [6.745, 6.229, 20.695], [3.079, 10.118, 22.808], [4.155, 0.286, 18.931], [1.829, 10.111, 24.394], [1.829, 6.609, 24.388], [7.079, 6.61, 24.396], [2.458, 5.432, 15.84], [2.804, 3.113, 20.591], [4.495, 8.362, 23.29], [0.464, 8.463, 18.809], [3.123, 8.362, 24.76], [2.202, 6.432, 20.613], [5.957, 7.952, 19.754], [1.579, 4.617, 20.864], [7.076, 3.11, 24.392], [1.864, 8.693, 20.255], [8.71, 2.952, 20.482], [5.755, 1.429, 19.647], [0.68, 1.361, 24.82], [1.958, 3.349, 18.435], [3.123, 4.86, 24.758], [9.742, 1.361, 23.292], [3.133, 10.213, 20.652], [5.932, 8.364, 24.82], [5.605, 3.109, 23.002], [8.022, 7.524, 19.012], [6.611, 9.849, 20.31], [4.621, 7.577, 16.143], [5.674, 4.731, 19.866], [3.081, 6.612, 22.804], [1.978, 1.307, 20.498], [5.607, 6.612, 23.006], [4.49, 1.36, 23.292], [0.682, 4.863, 24.818], [9.643, 9.894, 18.895], [8.33, 10.111, 22.809], [7.078, 10.111, 24.392], [9.741, 4.861, 23.293], [8.373, 8.361, 24.766], [0.755, 6.411, 15.823], [0.682, 8.358, 24.819], [8.808, 6.635, 20.674], [8.553, 10.206, 20.574], [9.946, 3.07, 18.851], [7.8, 1.309, 19.282], [10.261, 7.355, 17.243], [4.122, 4.943, 21.085], [8.329, 6.611, 22.81], [0.357, 6.61, 22.998], [5.931, 4.86, 24.817], [4.454, 3.058, 19.231], [0.254, 6.716, 19.884], [4.494, 4.86, 23.288], [5.929, 1.36, 24.819], [3.076, 3.106, 22.805], [3.122, 1.362, 24.768], [6.712, 3.142, 20.552], [8.327, 3.114, 22.808], [9.556, 1.333, 21.218], [5.609, 10.112, 23.0], [6.932, 8.563, 15.854], [0.544, 3.34, 17.818], [1.49, 8.207, 15.218], [9.312, 4.76, 21.12], [7.0, 4.333, 18.158], [4.413, 8.356, 21.008], [4.915, 10.13, 15.981], [8.045, 6.478, 16.8], [0.1, 4.624, 17.055], [6.379, 3.661, 16.894], [1.199, 9.588, 15.863], [0.588, 2.242, 16.723], [5.511, 8.82, 16.434], [8.492, 1.644, 15.199], [1.679, 9.496, 17.386], [5.752, 8.889, 17.956], [3.276, 1.321, 16.994], [8.239, 0.258, 16.858], [2.045, 0.199, 15.261], [10.207, 9.858, 15.834], [9.708, 3.31, 14.73], [9.636, 5.821, 14.922], [6.132, 2.159, 17.155], [7.358, 4.077, 15.784]]}, "structure_after_r2SCAN": {"cell_angstrom": [10.5, 10.5, 30.0], "elements": "O O O Si O O Si Si O O O O O O Si O O Si Si O O O Si O O Si Si Si Si O O O Si Si O O O O O O O O O Si O Si O O O O O O Si Si Si O Si O Si O Si O O Si O Si Si O O O O O O O Hf O O O Hf O O O Hf O O O O Hf Hf Hf O Hf Hf Hf O Hf Hf O Hf O Hf Hf O O O Hf Hf O O O O O Hf O O O Hf O O O Hf Hf O Hf O Hf Hf O O O O O O O O O Hf O O O O O O O O P O O O O O Ac O P P O P O O O Ac Ac O O Ac O O O", "tags": "001010111011001110000110000011110101011110001100110011000111111100001100212122211211121222112121112111212212211112122212222121111112221122221212111111111111111111111111", "positions_angstrom": [[1.993, 1.491, 8.774], [4.124, 2.274, 7.377], [2.044, 9.107, 12.248], [9.264, 4.665, 5.853], [8.786, 9.158, 10.126], [5.684, 2.677, 5.346], [4.735, 10.12, 9.4], [3.684, 3.86, 11.114], [8.009, 1.091, 10.05], [8.797, 4.752, 7.408], [7.286, 8.177, 12.069], [0.923, 5.713, 9.58], [2.145, 7.383, 7.837], [10.11, 0.345, 8.53], [6.306, 5.229, 10.471], [9.96, 8.421, 12.326], [3.547, 3.569, 9.548], [0.971, 0.713, 7.767], [4.201, 2.12, 5.771], [4.209, 0.537, 5.409], [8.827, 8.846, 5.862], [3.917, 2.554, 12.011], [8.658, 10.42, 9.122], [0.707, 1.694, 6.484], [6.186, 9.282, 5.842], [2.077, 8.446, 6.605], [9.853, 7.606, 6.172], [4.667, 9.713, 6.23], [4.865, 1.324, 11.628], [4.588, 8.004, 11.909], [7.589, 4.894, 11.411], [6.556, 4.512, 9.038], [0.854, 7.152, 8.802], [8.866, 3.945, 11.161], [7.365, 2.613, 7.476], [4.97, 4.81, 11.253], [4.688, 10.034, 7.819], [3.424, 9.462, 10.092], [1.303, 6.654, 12.065], [0.83, 8.224, 10.028], [4.275, 0.029, 12.369], [10.065, 7.369, 7.799], [2.804, 2.816, 5.198], [7.881, 3.848, 8.394], [4.849, 1.127, 9.998], [7.877, 1.306, 11.664], [1.689, 9.894, 7.209], [1.978, 3.761, 7.475], [10.213, 4.627, 11.672], [6.193, 6.786, 10.154], [3.549, 8.567, 5.929], [7.71, 10.076, 7.866], [3.543, 9.245, 11.718], [1.058, 5.356, 11.169], [2.926, 2.761, 8.344], [8.186, 3.61, 5.18], [1.425, 3.113, 6.09], [5.99, 9.329, 10.075], [8.611, 9.043, 11.744], [8.446, 0.009, 12.392], [6.0, 8.066, 11.098], [8.774, 2.606, 12.082], [6.369, 1.658, 12.071], [0.894, 8.152, 11.663], [9.304, 6.249, 5.436], [7.235, 2.443, 5.854], [7.643, 9.903, 6.255], [7.726, 0.898, 5.564], [8.912, 3.537, 9.605], [2.273, 4.415, 11.588], [0.268, 4.088, 5.519], [0.856, 7.983, 5.621], [8.362, 4.87, 24.682], [9.404, 8.475, 21.129], [1.818, 3.118, 24.306], [5.315, 6.3, 18.432], [8.36, 1.371, 24.678], [0.346, 10.119, 22.921], [9.732, 8.368, 23.207], [4.546, 1.312, 21.14], [2.672, 6.383, 18.594], [0.344, 3.12, 22.919], [3.794, 5.917, 17.037], [4.935, 4.235, 16.538], [6.701, 6.267, 20.609], [3.069, 10.125, 22.723], [4.149, 0.251, 18.84], [1.818, 10.118, 24.308], [1.818, 6.617, 24.302], [7.069, 6.618, 24.31], [2.426, 5.419, 15.718], [2.799, 3.117, 20.508], [4.484, 8.37, 23.204], [0.416, 8.44, 18.678], [3.112, 8.37, 24.674], [2.177, 6.44, 20.53], [5.938, 7.958, 19.612], [1.578, 4.62, 20.778], [7.065, 3.118, 24.307], [1.865, 8.72, 20.07], [8.669, 2.96, 20.438], [5.721, 1.466, 19.525], [0.67, 1.369, 24.734], [1.915, 3.298, 18.336], [3.113, 4.868, 24.672], [9.732, 1.368, 23.207], [3.135, 10.21, 20.558], [5.921, 8.372, 24.735], [5.594, 3.117, 22.916], [8.009, 7.478, 18.888], [6.618, 9.811, 20.172], [4.532, 7.511, 16.036], [5.658, 4.755, 19.783], [3.071, 6.62, 22.718], [1.984, 1.306, 20.413], [5.597, 6.62, 22.92], [4.48, 1.368, 23.207], [0.671, 4.871, 24.732], [9.6, 9.869, 18.79], [8.32, 10.119, 22.723], [7.068, 10.119, 24.306], [9.73, 4.869, 23.207], [8.363, 8.368, 24.68], [0.681, 6.339, 15.718], [0.672, 8.366, 24.733], [8.786, 6.642, 20.579], [8.542, 10.218, 20.481], [9.913, 3.125, 18.833], [7.776, 1.323, 19.239], [10.222, 7.273, 17.152], [4.123, 4.938, 21.018], [8.319, 6.619, 22.724], [0.347, 6.618, 22.913], [5.92, 4.868, 24.731], [4.419, 3.086, 19.143], [0.244, 6.732, 19.818], [4.483, 4.868, 23.202], [5.918, 1.368, 24.733], [3.066, 3.114, 22.719], [3.111, 1.37, 24.682], [6.676, 3.177, 20.477], [8.316, 3.122, 22.722], [9.544, 1.341, 21.141], [5.599, 10.12, 22.914], [6.804, 8.517, 15.61], [0.486, 3.295, 17.762], [1.363, 8.149, 15.032], [9.285, 4.777, 21.047], [6.963, 4.294, 18.062], [4.405, 8.352, 20.905], [4.769, 10.056, 15.843], [7.914, 6.444, 16.652], [0.08, 4.546, 16.936], [6.325, 3.591, 16.825], [1.057, 9.522, 15.689], [0.444, 2.129, 16.734], [5.418, 8.766, 16.267], [8.279, 1.528, 15.03], [1.597, 9.44, 17.199], [5.776, 8.858, 17.773], [3.127, 1.223, 16.899], [8.101, 0.165, 16.776], [1.85, 0.164, 15.072], [10.058, 9.735, 15.701], [9.617, 3.176, 14.757], [9.583, 5.743, 14.798], [6.085, 2.096, 17.143], [7.284, 3.994, 15.698]]}, "run_times": ["melt and quench of 2 cells with the learned potential PET-MAD, 64 runs (168 atoms): 2,144 to 7,727 s each on 4 vCPUs (AMD EPYC, Intel Xeon).", "r²SCAN relaxation, 127 runs (168 atoms): 392 to 2,006 s each on 16 vCPUs (AMD EPYC, Intel Xeon).", "HSE06 single point, 4 runs (168 atoms): 931 to 1,715 s each on 16 vCPUs (AMD EPYC, Intel Xeon)."]}